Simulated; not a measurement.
{"formula": "RbCuCdF6", "space_group": "Imma", "property": "refractive index and optical absorption", "method": {"name": "r²SCAN by independent particles, moved to HSE06's gap, without excitons, local fields, phonons or spin–orbit coupling", "program": "dft", "known_error": "We have no test on magnets, and in our tests on 54 other crystals with direct gaps over 1.2 eV, it missed the refractive index measured below the gap by 3% on average."}, "notes": ["The onsets share the error of HSE06's gap. In our tests on 44 magnetic insulators of 3d metals, HSE06 missed the measured gap, mostly an edge of absorption, by 0.7 eV on average, and was usually too wide.", "Coordinates of k are in the reciprocal axes of the conventional cell.", "The remaining notes are on the crystal's structure and ground state.", "r²SCAN can choose the wrong magnetic order, or give one to a crystal that really has none."], "caution": "Some of these results are doubtful; see the notes after them.", "structure": {"cell": {"a": 7.471, "b": 7.302, "c": 9.976}, "sites": [["Rb", "4e", 0, 0.25, 0.6514], ["Cu", "4a", 0, 0, 0], ["Cd", "4c", 0.25, 0.25, 0.25], ["F", "4e", 0, 0.25, 0.0389], ["F", "4e", 0, 0.25, 0.3581], ["F", "16j", 0.177, 0.0181, 0.8674]], "relaxed_in": "r²SCAN", "starting_structure": "a calculated one from the Alexandria database"}, "values": {"refractive_index_at_long_wavelengths": 1.63, "electronic_permittivity": 2.64, "refractive_index_at_589_nm": 1.68, "refractive_index_at_589_nm_by_polarisation": {"along a": 1.64, "along b": 1.71, "along c": 1.68}, "birefringence_at_long_wavelengths": 0.046, "birefringence_at_589_nm": 0.066, "abbe_number": 15, "onset_of_direct_absorption_at_1_per_μm_eV": 3.51, "onset_above_band_gap_eV": 0.08, "onset_of_direct_absorption_at_10_per_μm_eV": 3.99, "direct_absorption_at_589_nm_per_μm": 0, "efficiency_of_an_ideal_solar_cell_0.5_μm_thick_by_direct_absorption_percent": 1.3}, "ground_state": {"method": "r²SCAN", "program": "dft", "energy_above_hull_meV_per_atom": 6, "magnetic_order": "antiferromagnetic"}, "notes_on_the_results": {"notes": ["Every transition is moved up by 1.94 eV, which makes the least direct gap 3.43 eV, as in HSE06. That is also its band gap.", "The transition across r²SCAN's least direct gap, at the zone-boundary point k = (0, 0.5, 0.5), is forbidden or nearly so: its Kane energy 2|p|²/m is under 0.01 eV. No transition at that point up to 3.0 eV higher has a mean Kane energy of 1 eV.", "Some polarisation reaches 1 per μm at 3.49 eV, and at 3.82 eV all of them do, a spread of 0.33 eV. By axis, it is first reached at 3.49 eV along a, 3.82 eV along b and 3.50 eV along c.", "Up to 10 eV, the mean ε₂, smoothed by 0.1 eV, has peaks of 3.0 at 4.3 eV, 1.6 at 5.2 eV, 1.9 at 6.1 eV and 0.99 at 9.2 eV.", "The shift exceeds the gap that it corrects, so the strength of the absorption near the edge is uncertain. Where that absorption is strong, the index is uncertain too, even at long wavelengths. In a magnet one shift for all transitions is crude, and those within an ion's own shell, which colour many such crystals, are missing.", "The remaining notes are on the crystal's structure and ground state.", "Without a U, the gap in r²SCAN of a compound with moments on an open d shell can be several times too narrow."]}, "run_times": {"this_property": ["HSE06 single point with band energies (18 atoms, 3×3×3 k-mesh, bands at 6 k-points, spin-polarised): 67 s on 16 vCPUs (Intel Xeon).", "r²SCAN single point with independent-particle optics (18 atoms, 5×5×5 k-mesh, 147 bands, k·p interpolation between the k-points, spin-polarised): 73 s on 16 vCPUs (Intel Xeon).", "r²SCAN single point with independent-particle optics (18 atoms, 5×5×5 k-mesh, 1 k-point for the optics, 24 empty bands, spin-polarised): 38 s on 16 vCPUs (Intel Xeon).", "Together these used 47 vCPU-minutes."]}}